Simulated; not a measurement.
{"material": "amorphous Ta₅₅Al₄₅ oxide", "nominal_atomic_percent": {"Al": 14.75, "O": 67.21, "Ta": 18.03}, "how_its_cells_were_made": "The learned potential PET-MAD-S 1.6 cooled 6 melts of about 98 atoms (starting temperature 3800 to 4400 K) at 85 to 96 K/ps, with its pressure corrected to DFT's, to 45% of their starting temperature, and then to 300 K in a few ps. VASP, in r²SCAN+rVV10 without spin, then relaxed each glass's atoms and volume at 0 K. Springs kept the hot anions from pairing. So fast a quench leaves more disorder than a real glass has, and the composition may really crystallise or unmix.", "cell": "Number 6 of 6. One cell's values scatter about the glass's.", "atoms_in_the_cell": {"Al": 14, "O": 66, "Ta": 18}, "structure": {"method": "A learned potential's quench, last relaxed in r²SCAN+rVV10 by our DFT code.", "cubic_cell_side_angstrom": 10.609, "positions_angstrom": {"Al": [[3.68, 2.3, 3.76], [4.67, 5.09, 8.04], [7.78, 4.22, 9.76], [8.73, 1.99, 8.01], [1.18, 7.61, 4.56], [0.39, 2.88, 3.46], [7.19, 4.6, 6.93], [5.67, 2.52, 8.57], [7.68, 9.49, 7.25], [1.72, 9.53, 6.53], [1.39, 10.43, 3.54], [3.76, 2.61, 0.66], [3.87, 8.73, 4.41], [5.85, 4.47, 2.05]], "O": [[4.64, 2.92, 2.17], [2.43, 6.72, 0.9], [3.97, 4.03, 5.01], [4.61, 5.96, 9.58], [8.09, 8.69, 8.71], [5.11, 9.15, 3.27], [6.37, 4.32, 8.53], [2.12, 3.35, 3.2], [10.14, 7.03, 4.34], [7.39, 2.18, 9.25], [7.05, 3.05, 6.08], [7.59, 8.38, 0.78], [0.63, 10.02, 10.16], [1.13, 3.91, 5.8], [1.86, 2.35, 7.93], [7.37, 2.17, 2.43], [0.56, 9.62, 4.97], [5.64, 5.54, 6.55], [2.93, 1.79, 5.42], [4.29, 3.36, 7.75], [10.17, 7.73, 0.93], [8.75, 8.91, 5.94], [1.55, 7.76, 6.4], [8.44, 0.68, 0.62], [4.3, 5.41, 2.71], [2.93, 5.43, 7.4], [2.58, 10.18, 8.08], [0.52, 4.96, 1.66], [3.27, 0.94, 0.6], [8.27, 0.5, 7.11], [3.46, 9.64, 5.88], [6.5, 6.16, 1.77], [6.83, 3.82, 0.67], [4.71, 8.79, 9.05], [10.6, 7.56, 9.11], [10.45, 2.41, 1.84], [5.12, 2.35, 10.21], [2.66, 3.96, 0.59], [8.14, 8.46, 3.29], [2.38, 7.65, 9.14], [1.84, 6.14, 3.78], [0.38, 10.35, 2.07], [8.11, 5.98, 9.78], [4.02, 7.08, 4.95], [9.4, 3.69, 10.32], [1.0, 5.06, 9.32], [6.05, 9.13, 6.7], [2.79, 9.11, 0.64], [8.27, 0.89, 4.53], [1.14, 1.97, 10.42], [10.54, 5.78, 6.91], [8.27, 5.6, 5.85], [3.06, 0.55, 3.12], [0.36, 10.54, 7.17], [6.39, 4.23, 3.77], [5.29, 0.91, 7.88], [9.86, 2.19, 6.48], [8.73, 3.89, 7.77], [0.42, 1.29, 4.27], [5.3, 1.59, 4.34], [9.65, 3.76, 4.24], [5.74, 0.28, 1.18], [2.28, 8.75, 3.6], [9.92, 1.26, 9.08], [6.55, 6.89, 4.23], [5.03, 8.33, 1.05]], "Ta": [[9.86, 4.17, 6.06], [6.83, 1.77, 0.69], [1.34, 6.38, 7.93], [1.11, 8.19, 0.04], [3.99, 7.51, 10.3], [4.01, 10.21, 1.64], [0.58, 3.88, 0.12], [8.72, 7.64, 10.09], [9.74, 0.42, 5.58], [5.06, 5.6, 4.68], [4.57, 9.9, 7.53], [6.93, 2.34, 4.3], [2.37, 5.22, 2.31], [2.79, 3.26, 6.46], [8.44, 7.4, 4.83], [1.16, 0.83, 8.73], [10.3, 0.87, 0.77], [6.55, 7.9, 2.33]]}}, "density": {"method": "The volume that VASP's r²SCAN+rVV10 gave after the learned potential's quench.", "known_error": "It was 4% from the measured density (root mean square) in 45 oxide glasses and dense films.", "g_per_cm3": 6.52}, "thermal_conductivity": {"method": "Calculated by the harmonic theory of Allen and Feldman, in r²SCAN+rVV10 without spin, by our plane-wave PAW DFT code. That relaxed the cell's atoms again at its volume, to 0.003 eV/Å, and found its force constants by perturbation theory, at 500 eV and Γ. They were interpolated to 4×4×4 wavevectors, with the long-ranged forces of the Born charges. A mode's diffusivity sums its couplings to the others by the heat flux, and we gave that sum's delta function a Gaussian's standard deviation of 1.3 meV, which is four spacings of the lower half of the modes. The modes have Bose–Einstein statistics, and the structure is frozen at every temperature. Anharmonicity, the long free paths of sound waves, any electrons' heat and a film's interfaces are left out.", "known_error": "It usually reads low, and it failed its check on films. For about 55 bulk oxide glasses at room temperature, it gave a median 0.8 of the measured value, and 0.65 to 1.1 for eight in ten. About a quarter of those were measured as diffusivities, which we multiplied by our own heat capacities. For 19 oxide and nitride films the median was 0.8 too, but that range was 0.5 to 1.6, and it predicted the changes between one laboratory's films no better than assuming none. In–Zn and In–Ga–Zn oxides read 0.45 to 0.75, and no oxide of Hf or Zr could be checked. Other temperatures are nearly unchecked, and the cold values can be much lower still, as Si₃N₄'s was at 100 K.", "at_300_k_w_per_m_k": 0.809, "along_x_y_and_z_at_300_k_w_per_m_k": [0.864, 0.796, 0.767], "by_temperature_w_per_m_k": {"100 K": 0.365, "150 K": 0.526, "200 K": 0.649, "250 K": 0.74, "300 K": 0.809, "400 K": 0.9, "500 K": 0.954, "600 K": 0.987}}, "dielectric_response": {"method": "Perturbation theory in r²SCAN+rVV10 by our DFT code, on a shifted 2×2×2 mesh, with the ions' part from the harmonic modes at Γ. One soft mode can dominate that part in a cell.", "known_error": "These weren't themselves checked against measurements. In 356 oxide cells both constants were a median 2% above those of a method in VASP, whose static constant erred by about 25% against measured oxides. That one was 1.6 to 1.8 times too high for five of nine films with much La or Zr, and only 0.4 to 0.6 of the four highest measured constants, those of Nb₂O₅, SrTa₂O₆, LaLuO₃ and a bismuth borate.", "electronic_dielectric_constant": 3.86, "static_dielectric_constant": 14.9, "mean_born_charges_e": {"Al": 3.21, "O": -2.25, "Ta": 5.74}}, "run_times": ["r²SCAN+rVV10 relaxation, perturbation theory with a field and Allen–Feldman sums in our DFT code (98 atoms): 429 s on 16 vCPUs (AMD EPYC)."]}